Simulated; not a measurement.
{"formula": "Sr3Au5", "space_group": "Cmcm", "property": "relaxed structure and formation energy", "method": {"name": "r²SCAN", "program": "dft", "known_error": "On alloys and other crystals with few anions or none in our tests, it missed measured formation enthalpies by 0.05 eV per atom and volumes by 1.5% on average. Its competing phases and elements may have used any of our builds. Put on one zero, their energies agreed within 0.13 meV per atom in nine of ten, but about one magnetic run in fifty ended in another state."}, "notes": ["A learned potential took the relaxation's first steps, and DFT finished it. No distortion of lower symmetry was looked for, except any that an order of spins or orbitals brings, so the crystal may be unstable against one.", "The values with spin–orbit coupling rest on a further run, with no atom moved. All the others leave it out.", "The hull is built from a list of measured and predicted phases of these elements, in the same method. Most of those were relaxed by a learned potential and then loosely by DFT, which in a few left the potential's cell as it was.", "In our tests the cohesive energies of 22 transition metals missed by 0.4 eV per atom on average, and a compound carries its elements' errors in proportion.", "The states at the Fermi level are averaged over about 0.1 eV.", "A label such as Sr1 counts that element's sites, in the structure's order.", "The formation energy is relative to fcc Sr (ferromagnetic in r²SCAN, unlike the real metal; the moments lower that metal by about 8 meV per Sr atom) and fcc Au.", "Our list of phases has no other structure of this formula, so none was compared."], "values": {"formation_energy_eV_per_atom": -0.798, "energy_above_hull_meV_per_atom": 3, "cohesive_energy_eV_per_atom": 3.61, "band_gap_eV": 0.0, "states_at_fermi_level_per_eV_per_atom": 0.33, "unenhanced_sommerfeld_coefficient_mJ_per_K2_per_mol_of_atoms": 0.77, "density_g_per_cm3": 9.84, "volume_Å3_per_atom": 26.31, "magnetic_order": "none", "formation_energy_with_spin_orbit_eV_per_atom": -0.79, "band_gap_with_spin_orbit_eV": 0.0, "states_at_fermi_level_with_spin_orbit_per_eV_per_atom": 0.34, "dimensions_of_bonding": 3, "is_polar": false, "nearest_neighbours_Å": {"Au–Au": 2.77, "Sr–Au": 3.18}, "neighbours": {"Sr1": "9 Au at 3.18 to 3.38 Å and 2 Sr at 3.94 Å", "Sr2": "11 Au at 3.24 to 3.56 Å and 2 Sr at 3.86 and 3.94 Å", "Au1": "2 Au at 2.80 Å (106° apart) and 7 Sr (1 at 3.18, 2 at 3.38 and 4 at 3.43 Å)", "Au2": "4 Au (3 at 2.77 and 1 at 3.34 Å) and 6 Sr at 3.24 to 3.45 Å", "Au3": "4 Au (2 at 2.77, 1 at 2.80 and 1 at 3.34 Å) and 6 Sr at 3.26 to 3.56 Å"}, "lowest_mixture_of_other_formulas": [{"formula": "SrAu2", "space_group": "Imma", "share_of_atoms": 0.562, "formation_energy_eV_per_atom": -0.793, "structure_is_from": "the Materials Project"}, {"formula": "Sr3Au4", "space_group": "Immm", "share_of_atoms": 0.438, "formation_energy_eV_per_atom": -0.812, "structure_is_by_analogy": true}], "energy_above_that_mixture_meV_per_atom": 3}, "structure": {"cell": {"a": 4.613, "b": 11.314, "c": 16.134}, "sites": [["Sr", "4c", 0, 0.1297, 0.25], ["Sr", "8f", 0, 0.4011, 0.0974], ["Au", "4c", 0, 0.8485, 0.25], ["Au", "8f", 0, 0.1057, 0.0433], ["Au", "8f", 0, 0.301, 0.6118]], "relaxed_in": "r²SCAN", "before_relaxation": {"source": "a guess, made by putting other elements into another crystal's structure, and relaxing or resizing it with learned potentials", "space_group": "Cmcm", "cell": {"a": 4.617, "b": 11.372, "c": 16.168}, "sites": [["Sr", "4c", 0, 0.1264, 0.25], ["Sr", "8f", 0, 0.3942, 0.0942], ["Au", "4c", 0, 0.8473, 0.25], ["Au", "8f", 0, 0.0985, 0.0492], ["Au", "8f", 0, 0.3069, 0.6134]]}}, "notes_on_the_results": {"notes": ["No lower state came from starting with parallel spins."]}, "run_times": {"relaxation_and_ground_state": ["The learned potential PET-MAD, first guess at the structure, which DFT may not use (16 atoms): 10 s on 4 vCPUs (Intel Xeon).", "r²SCAN single point, 2 runs (16 atoms): 39 s (96 k-points, light settings) and 51 s (24 k-points, spin-polarised) on 4 vCPUs (Intel Xeon).", "r²SCAN single point, 3 runs (16 atoms): from 28 s to 37 s (both of those: 96 k-points, spin-polarised, light settings) on 16 vCPUs (Intel Xeon), summing to 1.7 min.", "r²SCAN relaxation (16 atoms, 120 k-points, 5 steps): 13 s on 16 vCPUs (AMD EPYC).", "r²SCAN single point with band energies (16 atoms, 120 k-points, bands at 112 k-points): 41 s on 16 vCPUs (Intel Xeon).", "r²SCAN single point with density of states (16 atoms, 54 k-points, 432-point k-mesh for the density of states): 34 s on 16 vCPUs (Intel Xeon).", "r²SCAN+SOC single point with density of states (16 atoms, 54 k-points, 432-point k-mesh for the density of states): 1.8 min on 16 vCPUs (Intel Xeon).", "Together these used 85 vCPU-minutes."]}}